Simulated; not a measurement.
{"title": "H₂O₂ breaking the C–C dimer bond of (*C)₂(*CH)CH, on diamond(100)-(2×1), with one H on each dimer atom", "sort": "cleavage of a dimer bond", "process": "chemical etching, by neutral molecules or atoms in a vacuum, with no ions, light or solvent", "equation": "(*C)₂(*CH)CH + H₂O₂(g) → (*C)₂CH(OH) + *CH(OH)", "notation": "A star marks an atom that is bound to the rest of the solid, a dot a dangling bond, and (g) one molecule or atom in the gas.", "surface": "diamond(100)-(2×1), with one H on each dimer atom.", "molecules": ["H₂O₂, hydrogen peroxide"], "series": [{"series": "A molecule breaks one of a surface atom's bonds (the proton's relay: none; the surface: diamond(100)-(2×1), with one H on each dimer atom; the site: 1; the bond: to *CH (a dimer bond); the atom's end groups: H; the atom's bonds to the solid: 3)", "what_changes": "the etchant", "here": "H₂O₂"}, {"series": "A molecule breaks one of a surface atom's bonds (the etchant: H₂O₂; the proton's relay: none; the surface: diamond(100)-(2×1), with one H on each dimer atom; the site: 1; the atom's end groups: H; the atom's bonds to the solid: 3; the kind of bond: one to the solid)", "what_changes": "the bond", "here": "to *CH (a dimer bond)"}, {"series": "A molecule breaks one of a surface atom's bonds (the etchant: H₂O₂; the proton's relay: none; the atom's end groups: H; the atom's bonds to the solid: 3; the kind of bond: one to the solid)", "what_changes": "the surface and its site, and where an atom has unlike bonds the one that breaks", "here": "diamond(100)-(2×1), with one H on each dimer atom; site 1; (*C)₂(*CH)CH; bond to *CH (a dimer bond)"}], "method": {"slab": "The slab was cut from the bulk crystal, with 8 atomic layers and a back of H-ended dimers. The lowest 3 layers and their H are held. For this record DFT relaxed all but the 64 held atoms of the slab's 160 (C₁₂₈H₃₂), in a periodic cell of 10.06 by 10.06 Å at 90° (1.01 nm²) that is 22.5 Å high.", "dft": "Plane-wave PAW DFT, with a cutoff of 540 eV (around which the plane waves fade out), a 2×2 mesh of k-points shifted from Γ by 0.5 and 0.5 of a step, Gaussian smearing of 0.01 eV and a dipole correction. Each gas is one molecule in a box, at the same cutoff. Structures were converged on r²SCAN+rVV10's own forces, to 0.03 eV/Å unless a doubt says otherwise, by our optimiser, in which a learned potential only chooses the next point. Each energy is then a single point with a search for lower electronic states, magnetic ones included. The values in HSE06-D3(BJ), rev-vdW-DF2, RPBE and ωB97M-V are such single points on r²SCAN+rVV10's structures, and not those methods' own minima or saddles. RPBE has no dispersion term, so can put a state that dispersion binds, as it does a large adsorbed molecule, far too high.", "search": "Paths were searched with the potential PET-MAD (PET-MAD-S 1.6, learned from r²SCAN without spin), with D3(BJ) added. From 1 choice of reacting atoms it relaxed 80 poses with the bonds half made, tried to climb from 16 of them to saddles, and drove the bonds from 26 other starts, and found 0 paths. A path, or another reaction altogether, may exist. Beside those counts, a second search from 40 new starts, with another learned potential, offered DFT no further path. Paths that begin after some other reaction were refused. Products with no other broken bond were also sought from every side of the bond. A further try sought open lines along which to lead the etchant to the bond, but none looked promising in PET-MAD, so DFT followed none.", "zero_point_terms": "They are harmonic, from the vibrations of 14 atoms at and around the reacting bonds, with all the others held.", "warnings": "The optimiser's points go through the program's interface for dynamics, which can warn of a trajectory's energy whenever the search jumps to an unrelated structure. A real change of electronic state at a given structure shows against its single point, and is then listed as a doubt."}, "known_errors": ["Where 17 saddles from the same search were set against experiments, mostly for small molecules on silicon and metals, r²SCAN+rVV10's energy from the gas was off by 0.38 eV on average (70% of their mean size), and too low in 16. Against seven measured activation energies of eliminations from silanes, halodisilanes and germanes in the gas, r²SCAN+rVV10 with zero-point terms was off by 0.18 eV on average (8%), and missed our mark on the changes between like reactions (0.28 eV off, or about 100% of their mean size). On those molecules ωB97M-V (7%) and CCSD(T) (5%) met our marks. The highest step of one atom's removal didn't predict the measured activation energies of eight whole etches of Si and SiO₂, and missed our mark. Three of those, all by halogens or their atoms, had a stage for which no path to a stable product was found, and the other five were off by 0.8 eV on average (about 80%).", "In a random 44 steps with a whole barrier, a harder search from another seed moved that by a mean 0.04 eV (3%), and lowered no highest saddle by over 0.05 eV, but in two it found only a barrier 0.3 or 0.5 eV (5 or 48%) higher. Of eight with a partial or stray path, it lowered one by 1.05 eV (75% of those barriers' mean). Of 11 with no barrier, it gave a saddle in one. ", "Energies are electronic ones, extrapolated to no smearing, with no zero-point, thermal or entropy terms and no spin–orbit coupling. They hold for this slab and coverage, and the slab's size wasn't varied for this case."], "doubts": ["In this step both of the molecule's halves form new bonds. A step in which one atom is taken and the rest escapes as a radical wasn't searched, and may be easier."], "reacting_bonds": {"mechanism_searched": "The reacting C atom gains OH, and the C atom from which it parts gains OH.", "where_the_product's_search_began": "directly", "bonds_to_form": ["C113–O161", "C116–O162"], "bonds_to_break": ["O161–O162", "C113–C116"]}, "outcome": "No path for this step was found, so the barrier is unknown. The search ended thus: “The search with the potential found no path.” The product is the lowest that a separate search with the potential found, relaxed by DFT. That was the first search's, and a lower one was then found.", "values": [{"quantity": "barrier", "definition": "No path was found.", "eV": null}, {"quantity": "reaction energy", "definition": "The energy of the surface after the step less that of the reactants apart. It's negative where the step releases energy.", "eV": {"r²SCAN+rVV10": -0.19, "HSE06-D3(BJ)": -0.15, "rev-vdW-DF2": 0.02, "RPBE": 0.96, "ωB97M-V": -0.15}, "agreement": "The slab's 4 methods with dispersion lie on both sides of zero, and span 0.21 eV, or 111% of r²SCAN+rVV10's value. RPBE, without dispersion, has the opposite sign to r²SCAN+rVV10.", "zero_point_term_to_add_eV": {"r²SCAN+rVV10": 0.23}}, {"quantity": "reaction energy to the lowest product found", "definition": "The same equation's energy, to the lowest product of a separate search over sites and conformers, which a learned potential proposed and DFT relaxed. No path to that product was calculated. This case's series take this value. Its route or site: directly. In it C113 is bonded to H145, O161, C102 and C98; C116 is bonded to H148, O162, C97 and C101; O161 is bonded to H163 and C113; O162 is bonded to H164 and C116.", "eV": {"r²SCAN+rVV10": -0.56, "HSE06-D3(BJ)": -0.47, "rev-vdW-DF2": -0.34, "RPBE": 0.63, "ωB97M-V": -0.57}, "agreement": "The slab's 4 methods with dispersion agree on the sign, and span 0.23 eV, or 41% of r²SCAN+rVV10's value. RPBE, without dispersion, has the opposite sign to r²SCAN+rVV10."}], "states": {"about": "All of these are r²SCAN+rVV10's, unless a key names another method. An atom's number is its place in the cell, and a bonded neighbour is any atom within about 1.3 times the sum of the covalent radii, which at a saddle can be a mere contact. Energies count from the surface before the step, with any arriving gas far away. Stiff vibrations are the harmonic ones above 1300 cm⁻¹, of the atoms around the reacting bonds alone. A slab's gap and edges are those of the whole thin slab at its k-points, surface states and underside included, so they aren't the material's own. Those points omit Γ, so they can overstate even the slab's gap, and serve only to compare states. Where a molecule has no bound empty level, its LUMO is a state of its box. The dipole is the whole cell's, and is positive where its positive end is on top.", "in_order": [{"state": "the surface before the step", "is": "a minimum", "lengths_Å": {"C113–C116": 1.62}, "stiff_vibrations_per_cm": [3019, 3025, 3032], "bonded_neighbours_Å": {"C113": "H145 1.09, C98 1.54, C102 1.54, C116 1.62", "C116": "H148 1.09, C97 1.54, C101 1.54, C113 1.62"}, "bader_charges_e": {"C113": 0.01, "C116": 0.01}, "gap_eV": {"r²SCAN+rVV10": 4.38, "HSE06-D3(BJ)": 4.71}, "band_edges_from_the_vacuum_eV": {"r²SCAN+rVV10": {"highest_filled": -4.65, "lowest_empty": -0.27}, "HSE06-D3(BJ)": {"highest_filled": -5.1, "lowest_empty": -0.39}}, "dipole_e_Å": 0.0}, {"state": "the arriving gas", "is": "a molecule of H₂O₂", "lengths_Å": {"O161–O162": 1.45}, "stiff_vibrations_per_cm": [1335, 1441, 3755, 3759], "bonded_neighbours_Å": {"O161": "H163 0.97, O162 1.45", "O162": "H164 0.97, O161 1.45"}, "bader_charges_e": {"O161": -0.57, "O162": -0.57}, "homo_lumo_gap_eV": {"r²SCAN+rVV10": 5.96, "HSE06-D3(BJ)": 7.36}}, {"state": "the surface after the step", "is": "a minimum", "energy_eV": -0.19, "lengths_Å": {"C113–O161": 1.41, "C116–O162": 1.45, "O161–O162": 2.41, "C113–C116": 2.9}, "bonded_neighbours_Å": {"C113": "H145 1.05, O161 1.41, C98 1.55, C102 1.55", "C116": "H148 1.05, O162 1.45, C101 1.53, C97 1.54", "O161": "H163 0.97, C113 1.41", "O162": "H164 0.96, C116 1.45"}, "bader_charges_e": {"C113": 0.52, "C116": 0.44, "O161": -1.19, "O162": -1.12, "sum over the atoms from the gas": -1.1}, "gap_eV": {"r²SCAN+rVV10": 4.25, "HSE06-D3(BJ)": 4.71}, "band_edges_from_the_vacuum_eV": {"r²SCAN+rVV10": {"highest_filled": -4.9, "lowest_empty": -0.65}, "HSE06-D3(BJ)": {"highest_filled": -5.39, "lowest_empty": -0.68}}, "dipole_e_Å": -0.15}]}, "structures": {"about": "Positions in Å of the reacting groups and the atoms that hold them, with the vacuum along +z. The minima and saddles are r²SCAN+rVV10's. The slab is periodic in its plane, so two bonded atoms may be printed a cell apart.", "the surface before the step": "C97 6.29 6.40 12.29; C98 6.29 8.74 12.31; C101 8.80 6.40 12.29; C102 8.80 8.74 12.31; C113 7.55 8.38 13.12; C116 7.55 6.75 13.10; H145 7.55 8.79 14.13; H148 7.55 6.31 14.10", "the surface after the step": "C97 6.28 6.36 12.32; C98 6.28 8.78 12.34; C101 8.81 6.36 12.32; C102 8.81 8.78 12.35; C113 7.54 9.02 13.21; C116 7.55 6.12 13.16; H145 7.55 10.07 13.23; H148 7.55 5.08 13.26; O161 7.53 8.86 14.61; O162 7.61 6.46 14.56; H163 7.52 7.92 14.83; H164 7.07 5.81 15.02"}, "run_times": ["search for the step's paths with the learned potential PET-MAD and D3(BJ), 2 runs (164 atoms): 5,784 to 11,839 s each on 16 vCPUs (AMD EPYC).", "starts for a second search with the learned potential PET-MAD and D3(BJ), 2 runs (164 atoms): 455 to 568 s each on 8 vCPUs (AMD EPYC).", "searches for saddles and their ends with a learned potential, and not DFT, 2 runs (164 atoms): 273 to 382 s each on one shared H100.", "search for the lowest product with the learned potential PET-MAD and D3(BJ) (164 atoms): 680 s on 16 vCPUs (AMD EPYC).", "r²SCAN+rVV10 relaxation, with the learned potential PET-MAD choosing the steps, 8 runs (160 to 164 atoms): 58 to 203 s each on 16 vCPUs (AMD EPYC, AMD EPYC 9755, Intel Xeon, Intel Xeon 6975P-C).", "r²SCAN+rVV10 single point, with a search for lower electronic states, 15 runs (160 to 164 atoms): 82 to 386 s each on 16 vCPUs (AMD EPYC, AMD EPYC 9755, Intel Xeon, Intel Xeon 6975P-C).", "r²SCAN+rVV10 relaxation of a molecule in the DFT code, with the learned potential PET-MAD choosing the steps (4 atoms): 34 s on 8 vCPUs (Intel Xeon).", "r²SCAN+rVV10 single point of a molecule in the DFT code, with a search for lower electronic states (4 atoms): 22 s on 8 vCPUs (AMD EPYC).", "rev-vdW-DF2 single point of a molecule in the DFT code, with a search for lower electronic states (4 atoms): 14 s on 8 vCPUs (AMD EPYC).", "RPBE single point of a molecule in the DFT code, with a search for lower electronic states (4 atoms): 11 s on 8 vCPUs (AMD EPYC).", "HSE06-D3(BJ) single point of a molecule in the DFT code, with a search for lower electronic states (4 atoms): 21 s on 8 vCPUs (AMD EPYC).", "ωB97M-V single point of a molecule in the DFT code, with a search for lower electronic states (4 atoms): 61 s on 8 vCPUs (AMD EPYC).", "rev-vdW-DF2 single point, with a search for lower electronic states, 4 runs (160 to 164 atoms): 63 to 107 s each on 16 vCPUs (AMD EPYC, Intel Xeon, Intel Xeon 6975P-C).", "RPBE single point, with a search for lower electronic states, 4 runs (160 to 164 atoms): 43 to 136 s each on 16 vCPUs (AMD EPYC, AMD EPYC 9755, Intel Xeon).", "HSE06-D3(BJ) single point, with a search for lower electronic states, 4 runs (160 to 164 atoms): 20 to 29 s each on one H100.", "ωB97M-V single point, with a search for lower electronic states, 4 runs (160 to 164 atoms): 38 to 52 s each on one H100.", "r²SCAN+rVV10 force constants by finite differences in the DFT code, 6 runs (160 to 164 atoms): 589 to 3,513 s each on 16 vCPUs (AMD EPYC, Intel Xeon 6975P-C, Intel Xeon Platinum 8375C).", "r²SCAN+rVV10 force constants by finite differences in the DFT code (4 atoms): 80 s on 8 vCPUs (AMD EPYC).", "r²SCAN+rVV10 search for saddles and their ends in the DFT code, with the learned potential PET-MAD choosing the steps, 2 runs (164 atoms): 2,096 to 21,474 s each on 16 vCPUs (AMD EPYC, Intel Xeon).", "rev-vdW-DF2 single points on 3 structures in the DFT code, with a search for lower electronic states (164 atoms): 523 s on 16 vCPUs (AMD EPYC 9755).", "RPBE single points on 3 structures in the DFT code, with a search for lower electronic states (164 atoms): 408 s on 16 vCPUs (Intel Xeon 6975P-C).", "HSE06-D3(BJ) single points on 3 structures in the DFT code, with a search for lower electronic states (164 atoms): 59 s on one H100.", "ωB97M-V single points on 3 structures in the DFT code, with a search for lower electronic states (164 atoms): 142 s on one H100.", "single points of a molecule or a capped cluster in HSE06-D3(BJ), ωB97M-V, r²SCAN+rVV10, in a triple-zeta basis, in the DFT code, 4 runs (4 to 33 atoms): 7 to 32 s each on 8 vCPUs (AMD EPYC, AMD EPYC 9755).", "CCSD(T) of a molecule or a capped cluster in a triple-zeta basis, with MP2 in a quadruple-zeta one, in the DFT code (29 atoms): 365 s on 16 vCPUs (Intel Xeon 6975P-C).", "CCSD(T) of a molecule or a capped cluster in a triple-zeta basis, with MP2 in a quadruple-zeta one, in the DFT code (4 atoms): 7 s on 8 vCPUs (AMD EPYC).", "CCSD(T) of a molecule or a capped cluster in a triple-zeta basis, with MP2 in a quadruple-zeta one, in the DFT code, 2 runs (33 atoms): 137 to 270 s each on 32 vCPUs (AMD EPYC).", "search for open lines to the bond with the learned potential PET-MAD and D3(BJ) (164 atoms): 1,097 s on 16 vCPUs (AMD EPYC).", "search for an intact product with the learned potential PET-MAD and D3(BJ) (164 atoms): 1,539 s on 16 vCPUs (AMD EPYC)."]}